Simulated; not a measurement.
{"material": "amorphous Ca₂Sc₂O₅ on 4H-SiC", "family": "amorphous insulators on GaN and silicon carbide", "design": {"channel": "4H-SiC", "host": "Ca", "guest": "Sc", "share": 0.5, "nitrogen": 0}, "what": "one periodic stack of amorphous Ca₂Sc₂O₅ and 4H-SiC(0001), with two interfaces", "formula": "Ca22Sc22C120H24O67Si120", "method": "Quenched from the melt with the learned potential PET-MAD, and partly relaxed in r²SCAN with the channel's inner planes held. The barriers use this stack's line-up, HSE06 edges for the channel, and dielectric-dependent PBE0 edges for the vibrating glass. The channel is two mirrored halves, whose backs are capped with hydrogen and face each other across a gap.", "check_against_measurements": {"summary": "Barriers for holes were compared with 18 photoemission values from three groups, mostly of simple oxides on GaN. A change of insulator within one group's values was 0.63 eV off, against 1.03 eV for predicting no change, but among the metal oxides alone it was hardly better than predicting no change. Barriers for electrons failed the same check (1.6 eV off, no better than no change), and oxynitrides, the interface's own dipole and the other properties are unchecked.", "properties": {"barrier for holes": {"bar": "missed, with an error in a change of 0.63 eV, where 0.5 was allowed and predicting no change gives 1.03", "least_change_taken_as_resolved": "0.65 eV"}}, "failed": {"barrier for electrons": "an error in a change of 1.63 eV, against a bar of 0.50 and 1.60 for predicting no change"}}, "known_limit": "Against 12 measured cases on GaN and SiC, ten of this method's conduction edges were within about 0.8 eV, as often high as low. MgO's was about 3 eV too low, and that of an oxide of Al and Ti 1.5 eV too high. So a change in the barrier for electrons between insulators was no better than predicting none.", "caveats": ["By our own rule, a cell is partly crystallised if its cations' strongest Bragg peak is over half a perfect crystal's. Glassy ones have 0.15 to 0.4 of it, and some lie between.", "The hybrid's gaps of these glasses can miss those of real films by about 2 eV either way. Silica's is 9.9 eV against a measured 8.9 (Afanas'ev and Stesmans, 2000), and MgO's barriers on GaN are 2.3 eV for holes and 0.1 for electrons, against a measured 1.2 and 2.8 (Supardan and colleagues, 2019)."], "quench_ps": 13.8, "partly_crystallised": false, "strongest_bragg_peak_of_the_cations": 0.295, "barriers_ev": {"electrons": 0.212, "holes": 2.301}, "r2scan_gap_at_one_k_point_ev": 0.684, "largest_force_left_ev_angstrom": 0.17, "structure_from_learned_potential": {"lattice_angstrom": [[9.228, 5.328, 0.0], [-9.228, 5.328, 0.0], [0.0, 0.0, 47.538]], "sites_fractional": [["Si", 0.0024, 0.5005, 0.5785], ["Si", 0.1637, 0.8319, 0.5768], ["Si", 0.9989, 0.9989, 0.5765], ["Si", 0.1629, 0.3312, 0.5758], ["Si", 0.3338, 0.6667, 0.5772], ["Si", 0.3295, 0.1649, 0.5761], ["Si", 0.4959, 0.4994, 0.5757], ["Si", 0.6662, 0.8368, 0.5769], ["Si", 0.5001, 0.0015, 0.5773], ["Si", 0.6645, 0.3338, 0.5767], ["Si", 0.8318, 0.671, 0.5776], ["Si", 0.833, 0.1673, 0.5787], ["C", 0.1664, 0.6665, 0.5638], ["C", 0.3316, 0.9994, 0.5638], ["C", 0.1645, 0.1654, 0.5629], ["C", 0.3304, 0.499, 0.5631], ["C", 0.4993, 0.8345, 0.5636], ["C", 0.4977, 0.3325, 0.5634], ["C", 0.6647, 0.6673, 0.5637], ["C", 0.8336, 0.0016, 0.5638], ["C", 0.6669, 0.1684, 0.5639], ["C", 0.8337, 0.5026, 0.5652], ["C", 0.998, 0.8326, 0.5634], ["C", 0.9978, 0.3336, 0.5638], ["Si", 0.1665, 0.6664, 0.524], ["Si", 0.333, 0.9997, 0.5238], ["Si", 0.1661, 0.1662, 0.5234], ["Si", 0.3327, 0.5, 0.5235], ["Si", 0.4998, 0.8336, 0.5239], ["Si", 0.4996, 0.3329, 0.5235], ["Si", 0.6666, 0.667, 0.5237], ["Si", 0.8333, 0.0006, 0.524], ["Si", 0.667, 0.167, 0.524], ["Si", 0.8338, 0.5006, 0.5243], ["Si", 0.9993, 0.8329, 0.5236], ["Si", 0.9992, 0.3334, 0.524], ["C", 0.1667, 0.5, 0.5104], ["C", 0.3333, 0.8333, 0.5104], ["C", 0.1667, 1.0, 0.5104], ["C", 0.3333, 0.3333, 0.5104], ["C", 0.5, 0.6667, 0.5104], ["C", 0.5, 0.1667, 0.5104], ["C", 0.6667, 0.5, 0.5104], ["C", 0.8333, 0.8333, 0.5104], ["C", 0.6667, 1.0, 0.5104], ["C", 0.8333, 0.3333, 0.5104], ["C", 0.0, 0.6667, 0.5104], ["C", 0.0, 0.1667, 0.5104], ["Si", 0.1667, 0.5, 0.4705], ["Si", 0.3333, 0.8333, 0.4705], ["Si", 0.1667, 1.0, 0.4705], ["Si", 0.3333, 0.3333, 0.4705], ["Si", 0.5, 0.6667, 0.4705], ["Si", 0.5, 0.1667, 0.4705], ["Si", 0.6667, 0.5, 0.4705], ["Si", 0.8333, 0.8333, 0.4705], ["Si", 0.6667, 1.0, 0.4705], ["Si", 0.8333, 0.3333, 0.4705], ["Si", 0.0, 0.6667, 0.4705], ["Si", 0.0, 0.1667, 0.4705], ["C", 0.1667, 0.6667, 0.4573], ["C", 0.3333, 0.0, 0.4573], ["C", 0.1667, 0.1667, 0.4573], ["C", 0.3333, 0.5, 0.4573], ["C", 0.5, 0.8333, 0.4573], ["C", 0.5, 0.3333, 0.4573], ["C", 0.6667, 0.6667, 0.4573], ["C", 0.8333, 0.0, 0.4573], ["C", 0.6667, 0.1667, 0.4573], ["C", 0.8333, 0.5, 0.4573], ["C", 0.0, 0.8333, 0.4573], ["C", 0.0, 0.3333, 0.4573], ["Si", 0.1667, 0.6667, 0.4176], ["Si", 0.3333, 0.0, 0.4176], ["Si", 0.1667, 0.1667, 0.4176], ["Si", 0.3333, 0.5, 0.4176], ["Si", 0.5, 0.8333, 0.4176], ["Si", 0.5, 0.3333, 0.4176], ["Si", 0.6667, 0.6667, 0.4176], ["Si", 0.8333, 0.0, 0.4176], ["Si", 0.6667, 0.1667, 0.4176], ["Si", 0.8333, 0.5, 0.4176], ["Si", 0.0, 0.8333, 0.4176], ["Si", 0.0, 0.3333, 0.4176], ["C", 1.0, 0.5, 0.4044], ["C", 0.1667, 0.8333, 0.4044], ["C", 0.0, 0.0, 0.4044], ["C", 0.1667, 0.3333, 0.4044], ["C", 0.3333, 0.6667, 0.4044], ["C", 0.3333, 0.1667, 0.4044], ["C", 0.5, 0.5, 0.4044], ["C", 0.6667, 0.8333, 0.4044], ["C", 0.5, 1.0, 0.4044], ["C", 0.6667, 0.3333, 0.4044], ["C", 0.8333, 0.6667, 0.4044], ["C", 0.8333, 0.1667, 0.4044], ["Si", 1.0, 0.5, 0.3646], ["Si", 0.1667, 0.8333, 0.3646], ["Si", 0.0, 0.0, 0.3646], ["Si", 0.1667, 0.3333, 0.3646], ["Si", 0.3333, 0.6667, 0.3646], ["Si", 0.3333, 0.1667, 0.3646], ["Si", 0.5, 0.5, 0.3646], ["Si", 0.6667, 0.8333, 0.3646], ["Si", 0.5, 1.0, 0.3646], ["Si", 0.6667, 0.3333, 0.3646], ["Si", 0.8333, 0.6667, 0.3646], ["Si", 0.8333, 0.1667, 0.3646], ["C", 0.1667, 0.6667, 0.3513], ["C", 0.3333, 0.0, 0.3513], ["C", 0.1667, 0.1667, 0.3513], ["C", 0.3333, 0.5, 0.3513], ["C", 0.5, 0.8333, 0.3513], ["C", 0.5, 0.3333, 0.3513], ["C", 0.6667, 0.6667, 0.3513], ["C", 0.8333, 0.0, 0.3513], ["C", 0.6667, 0.1667, 0.3513], ["C", 0.8333, 0.5, 0.3513], ["C", 0.0, 0.8333, 0.3513], ["C", 0.0, 0.3333, 0.3513], ["H", 0.1667, 0.6667, 0.3288], ["H", 0.3333, 0.0, 0.3288], ["H", 0.1667, 0.1667, 0.3288], ["H", 0.3333, 0.5, 0.3288], ["H", 0.5, 0.8333, 0.3288], ["H", 0.5, 0.3333, 0.3288], ["H", 0.6667, 0.6667, 0.3288], ["H", 0.8333, 0.0, 0.3288], ["H", 0.6667, 0.1667, 0.3288], ["H", 0.8333, 0.5, 0.3288], ["H", 0.0, 0.8333, 0.3288], ["H", 0.0, 0.3333, 0.3288], ["Si", 0.9957, 0.5022, 0.9978], ["Si", 0.1667, 0.8374, 0.9975], ["Si", 0.0031, 0.0043, 0.0014], ["Si", 0.1696, 0.3423, 0.0005], ["Si", 0.3337, 0.6728, 0.9972], ["Si", 0.3378, 0.1685, 0.9993], ["Si", 0.5046, 0.5051, 0.9988], ["Si", 0.6706, 0.8392, 0.9992], ["Si", 0.5013, 0.0037, 0.9998], ["Si", 0.669, 0.3365, 0.0081], ["Si", 0.8362, 0.6751, 0.0003], ["Si", 0.8406, 0.1719, 0.0009], ["C", 0.1648, 0.6684, 0.0115], ["C", 0.3352, 0.0026, 0.0128], ["C", 0.1719, 0.1731, 0.013], ["C", 0.338, 0.5068, 0.0122], ["C", 0.5022, 0.8375, 0.0124], ["C", 0.5013, 0.3363, 0.0134], ["C", 0.668, 0.6716, 0.0131], ["C", 0.8355, 0.0035, 0.0138], ["C", 0.6703, 0.1693, 0.0136], ["C", 0.8339, 0.5055, 0.0137], ["C", 0.0028, 0.8377, 0.0136], ["C", 0.0023, 0.3398, 0.0135], ["Si", 0.1666, 0.6669, 0.0517], ["Si", 0.3328, 0.9995, 0.0525], ["Si", 0.1676, 0.1676, 0.0528], ["Si", 0.3343, 0.5021, 0.0523], ["Si", 0.4997, 0.8333, 0.0523], ["Si", 0.4992, 0.3338, 0.0537], ["Si", 0.6666, 0.6681, 0.0527], ["Si", 0.8336, 0.0001, 0.0532], ["Si", 0.667, 0.166, 0.0539], ["Si", 0.8346, 0.5019, 0.0538], ["Si", 0.0008, 0.8341, 0.0529], ["Si", 0.0011, 0.335, 0.0529], ["C", 0.1667, 0.5, 0.0661], ["C", 0.3333, 0.8333, 0.0661], ["C", 0.1667, 1.0, 0.0661], ["C", 0.3333, 0.3333, 0.0661], ["C", 0.5, 0.6667, 0.0661], ["C", 0.5, 0.1667, 0.0661], ["C", 0.6667, 0.5, 0.0661], ["C", 0.8333, 0.8333, 0.0661], ["C", 0.6667, 1.0, 0.0661], ["C", 0.8333, 0.3333, 0.0661], ["C", 0.0, 0.6667, 0.0661], ["C", 0.0, 0.1667, 0.0661], ["Si", 0.1667, 0.5, 0.1059], ["Si", 0.3333, 0.8333, 0.1059], ["Si", 0.1667, 1.0, 0.1059], ["Si", 0.3333, 0.3333, 0.1059], ["Si", 0.5, 0.6667, 0.1059], ["Si", 0.5, 0.1667, 0.1059], ["Si", 0.6667, 0.5, 0.1059], ["Si", 0.8333, 0.8333, 0.1059], ["Si", 0.6667, 1.0, 0.1059], ["Si", 0.8333, 0.3333, 0.1059], ["Si", 0.0, 0.6667, 0.1059], ["Si", 0.0, 0.1667, 0.1059], ["C", 0.1667, 0.6667, 0.1192], ["C", 0.3333, 0.0, 0.1192], ["C", 0.1667, 0.1667, 0.1192], ["C", 0.3333, 0.5, 0.1192], ["C", 0.5, 0.8333, 0.1192], ["C", 0.5, 0.3333, 0.1192], ["C", 0.6667, 0.6667, 0.1192], ["C", 0.8333, 0.0, 0.1192], ["C", 0.6667, 0.1667, 0.1192], ["C", 0.8333, 0.5, 0.1192], ["C", 0.0, 0.8333, 0.1192], ["C", 0.0, 0.3333, 0.1192], ["Si", 0.1667, 0.6667, 0.1589], ["Si", 0.3333, 0.0, 0.1589], ["Si", 0.1667, 0.1667, 0.1589], ["Si", 0.3333, 0.5, 0.1589], ["Si", 0.5, 0.8333, 0.1589], ["Si", 0.5, 0.3333, 0.1589], ["Si", 0.6667, 0.6667, 0.1589], ["Si", 0.8333, 0.0, 0.1589], ["Si", 0.6667, 0.1667, 0.1589], ["Si", 0.8333, 0.5, 0.1589], ["Si", 0.0, 0.8333, 0.1589], ["Si", 0.0, 0.3333, 0.1589], ["C", 1.0, 0.5, 0.172], ["C", 0.1667, 0.8333, 0.172], ["C", 0.0, 0.0, 0.172], ["C", 0.1667, 0.3333, 0.172], ["C", 0.3333, 0.6667, 0.172], ["C", 0.3333, 0.1667, 0.172], ["C", 0.5, 0.5, 0.172], ["C", 0.6667, 0.8333, 0.172], ["C", 0.5, 1.0, 0.172], ["C", 0.6667, 0.3333, 0.172], ["C", 0.8333, 0.6667, 0.172], ["C", 0.8333, 0.1667, 0.172], ["Si", 1.0, 0.5, 0.2119], ["Si", 0.1667, 0.8333, 0.2119], ["Si", 0.0, 0.0, 0.2119], ["Si", 0.1667, 0.3333, 0.2119], ["Si", 0.3333, 0.6667, 0.2119], ["Si", 0.3333, 0.1667, 0.2119], ["Si", 0.5, 0.5, 0.2119], ["Si", 0.6667, 0.8333, 0.2119], ["Si", 0.5, 1.0, 0.2119], ["Si", 0.6667, 0.3333, 0.2119], ["Si", 0.8333, 0.6667, 0.2119], ["Si", 0.8333, 0.1667, 0.2119], ["C", 0.1667, 0.6667, 0.2251], ["C", 0.3333, 0.0, 0.2251], ["C", 0.1667, 0.1667, 0.2251], ["C", 0.3333, 0.5, 0.2251], ["C", 0.5, 0.8333, 0.2251], ["C", 0.5, 0.3333, 0.2251], ["C", 0.6667, 0.6667, 0.2251], ["C", 0.8333, 0.0, 0.2251], ["C", 0.6667, 0.1667, 0.2251], ["C", 0.8333, 0.5, 0.2251], ["C", 0.0, 0.8333, 0.2251], ["C", 0.0, 0.3333, 0.2251], ["H", 0.1667, 0.6667, 0.2476], ["H", 0.3333, 0.0, 0.2476], ["H", 0.1667, 0.1667, 0.2476], ["H", 0.3333, 0.5, 0.2476], ["H", 0.5, 0.8333, 0.2476], ["H", 0.5, 0.3333, 0.2476], ["H", 0.6667, 0.6667, 0.2476], ["H", 0.8333, 0.0, 0.2476], ["H", 0.6667, 0.1667, 0.2476], ["H", 0.8333, 0.5, 0.2476], ["H", 0.0, 0.8333, 0.2476], ["H", 0.0, 0.3333, 0.2476], ["O", 0.7287, 0.189, 0.8384], ["Sc", 0.4613, 0.6909, 0.8257], ["O", 0.1572, 0.3213, 0.6104], ["O", 0.9453, 0.9761, 0.7457], ["Sc", 0.4752, 0.3494, 0.695], ["O", 0.9194, 0.6154, 0.7266], ["O", 0.3452, 0.179, 0.965], ["O", 0.8271, 0.0762, 0.7872], ["O", 0.2232, 0.198, 0.7793], ["O", 0.7788, 0.1625, 0.9088], ["O", 0.4065, 0.5017, 0.8878], ["Ca", 0.091, 0.1385, 0.7049], ["O", 0.0518, 0.3753, 0.7924], ["O", 0.8135, 0.3552, 0.763], ["Sc", 0.0273, 0.1711, 0.7664], ["Ca", 0.4751, 0.048, 0.821], ["O", 0.1567, 0.8301, 0.6112], ["O", 0.5671, 0.5289, 0.7198], ["O", 0.4931, 0.4977, 0.6105], ["Ca", 0.7725, 0.6784, 0.695], ["O", 0.6584, 0.772, 0.6694], ["O", 0.8383, 0.677, 0.9665], ["O", 0.2191, 0.9075, 0.6684], ["Ca", 0.7003, 0.4884, 0.9421], ["O", 0.4996, 0.2114, 0.6661], ["O", 0.3235, 0.1709, 0.6112], ["Ca", 0.1842, 0.4926, 0.6397], ["Ca", 0.4205, 0.2264, 0.879], ["Sc", 0.174, 0.1802, 0.949], ["O", 0.163, 0.3426, 0.9659], ["Sc", 0.1253, 0.7309, 0.693], ["O", 0.4172, 0.4888, 0.8122], ["Ca", 0.0704, 0.4952, 0.7461], ["Sc", 0.2832, 0.2806, 0.8183], ["O", 0.2507, 0.6029, 0.8402], ["Ca", 0.8669, 0.8457, 0.9362], ["Sc", 0.7125, 0.4512, 0.7443], ["O", 0.5402, 0.8669, 0.9155], ["Sc", 0.2167, 0.4542, 0.8685], ["Ca", 0.0354, 0.8085, 0.7558], ["O", 0.3397, 0.6828, 0.9634], ["Sc", 0.376, 0.8199, 0.7582], ["O", 0.959, 0.4841, 0.9646], ["Ca", 0.986, 0.3426, 0.9354], ["Sc", 0.4031, 0.1921, 0.7584], ["O", 0.0084, 0.0127, 0.9671], ["Sc", 0.9588, 0.1678, 0.8818], ["O", 0.83, 0.1633, 0.6127], ["O", 0.2498, 0.6589, 0.676], ["O", 0.5894, 0.9027, 0.7346], ["Ca", 0.6582, 0.1655, 0.6407], ["O", 0.0088, 0.4999, 0.613], ["O", 0.0088, 0.9982, 0.6112], ["O", 0.6333, 0.5013, 0.6607], ["Sc", 0.837, 0.2754, 0.7982], ["Ca", 0.335, 0.8354, 0.6373], ["Ca", 0.3401, 0.8826, 0.9336], ["O", 0.4487, 0.0489, 0.8928], ["O", 0.3108, 0.1884, 0.7197], ["Ca", 0.4875, 0.6483, 0.9345], ["O", 0.1703, 0.85, 0.964], ["O", 0.8394, 0.1698, 0.9669], ["O", 0.0845, 0.1743, 0.9129], ["Sc", 0.725, 0.8799, 0.7621], ["O", 0.5858, 0.2673, 0.7235], ["O", 0.0138, 0.2661, 0.7324], ["Ca", 0.3936, 0.0433, 0.6998], ["O", 0.952, 0.6935, 0.6677], ["Sc", 0.1667, 0.1772, 0.6346], ["O", 0.5248, 0.8878, 0.8449], ["Ca", 0.4631, 0.7041, 0.7015], ["O", 0.6517, 0.6965, 0.8412], ["O", 0.4204, 0.0288, 0.7745], ["O", 0.5226, 0.7883, 0.7884], ["Sc", 0.0999, 0.5648, 0.8115], ["Ca", 0.8402, 0.5116, 0.6378], ["Sc", 0.6002, 0.9962, 0.882], ["O", 0.2386, 0.8456, 0.7273], ["O", 0.0273, 0.0281, 0.6636], ["Ca", 0.7505, 0.9425, 0.8293], ["O", 0.553, 0.3822, 0.7742], ["Ca", 0.4607, 0.5436, 0.7631], ["O", 0.6831, 0.8518, 0.9644], ["Sc", 0.4868, 0.3319, 0.6353], ["O", 0.0087, 0.3937, 0.8821], ["O", 0.3224, 0.6223, 0.7418], ["Sc", 0.6172, 0.5866, 0.8772], ["Sc", 0.0456, 0.864, 0.6419], ["O", 0.6654, 0.4216, 0.8756], ["O", 0.3958, 0.2001, 0.8341], ["O", 0.6552, 0.337, 0.6117], ["Sc", 0.677, 0.024, 0.9425], ["O", 0.144, 0.2608, 0.8517], ["O", 0.6699, 0.837, 0.6113], ["Sc", 0.64, 0.6667, 0.634], ["O", 0.5174, 0.019, 0.9656], ["O", 0.3086, 0.3219, 0.6632], ["Ca", 0.75, 0.1625, 0.7218], ["O", 0.7546, 0.1237, 0.6776], ["Sc", 0.816, 0.3688, 0.8614], ["Ca", 0.8108, 0.9989, 0.647], ["O", 0.518, 0.4991, 0.965], ["O", 0.7351, 0.7011, 0.7731], ["O", 0.697, 0.654, 0.9142], ["O", 0.8052, 0.9819, 0.873], ["O", 0.1586, 0.7027, 0.7811], ["O", 0.5003, 0.0037, 0.6114], ["Ca", 0.6684, 0.5404, 0.8097], ["O", 0.3345, 0.662, 0.6114], ["O", 0.8895, 0.476, 0.8251], ["O", 0.8296, 0.6845, 0.613]]}, "structure_after_r2scan": {"lattice_angstrom": [[9.228, 5.328, 0.0], [-9.228, 5.328, 0.0], [0.0, 0.0, 47.538]], "sites_fractional": [["Si", 0.003, 0.4975, 0.5786], ["Si", 0.1641, 0.8301, 0.5771], ["Si", 0.9959, 0.9936, 0.5761], ["Si", 0.1618, 0.3294, 0.5747], ["Si", 0.3336, 0.6652, 0.5767], ["Si", 0.3293, 0.1624, 0.5755], ["Si", 0.4955, 0.4968, 0.5759], ["Si", 0.6643, 0.8312, 0.577], ["Si", 0.4987, 0.998, 0.5763], ["Si", 0.6632, 0.3304, 0.5771], ["Si", 0.8321, 0.6665, 0.5773], ["Si", 0.832, 0.1638, 0.5788], ["C", 0.1659, 0.6649, 0.5639], ["C", 0.3307, 0.997, 0.5634], ["C", 0.163, 0.1621, 0.5628], ["C", 0.3307, 0.4973, 0.563], ["C", 0.4995, 0.8318, 0.5633], ["C", 0.4973, 0.3306, 0.5634], ["C", 0.6647, 0.664, 0.5637], ["C", 0.8313, 0.9978, 0.564], ["C", 0.6666, 0.166, 0.564], ["C", 0.8333, 0.4987, 0.5652], ["C", 0.9979, 0.8294, 0.5633], ["C", 0.9959, 0.3303, 0.5635], ["Si", 0.1664, 0.6663, 0.5241], ["Si", 0.3326, 0.9991, 0.5237], ["Si", 0.1657, 0.1655, 0.5233], ["Si", 0.3329, 0.4998, 0.5234], ["Si", 0.5, 0.8331, 0.5237], ["Si", 0.4996, 0.3327, 0.5236], ["Si", 0.6665, 0.6663, 0.5238], ["Si", 0.8328, 1.0, 0.524], ["Si", 0.6672, 0.1668, 0.5241], ["Si", 0.8337, 0.4998, 0.5244], ["Si", 0.9995, 0.8323, 0.5236], ["Si", 0.9985, 0.3327, 0.5239], ["C", 0.1667, 0.5, 0.5104], ["C", 0.3333, 0.8333, 0.5104], ["C", 0.1667, 1.0, 0.5104], ["C", 0.3333, 0.3333, 0.5104], ["C", 0.5, 0.6667, 0.5104], ["C", 0.5, 0.1667, 0.5104], ["C", 0.6667, 0.5, 0.5104], ["C", 0.8333, 0.8333, 0.5104], ["C", 0.6667, 1.0, 0.5104], ["C", 0.8333, 0.3333, 0.5104], ["C", 0.0, 0.6667, 0.5104], ["C", 0.0, 0.1667, 0.5104], ["Si", 0.1667, 0.5, 0.4705], ["Si", 0.3333, 0.8333, 0.4705], ["Si", 0.1667, 1.0, 0.4705], ["Si", 0.3333, 0.3333, 0.4705], ["Si", 0.5, 0.6667, 0.4705], ["Si", 0.5, 0.1667, 0.4705], ["Si", 0.6667, 0.5, 0.4705], ["Si", 0.8333, 0.8333, 0.4705], ["Si", 0.6667, 1.0, 0.4705], ["Si", 0.8333, 0.3333, 0.4705], ["Si", 0.0, 0.6667, 0.4705], ["Si", 0.0, 0.1667, 0.4705], ["C", 0.1667, 0.6667, 0.4573], ["C", 0.3333, 0.0, 0.4573], ["C", 0.1667, 0.1667, 0.4573], ["C", 0.3333, 0.5, 0.4573], ["C", 0.5, 0.8333, 0.4573], ["C", 0.5, 0.3333, 0.4573], ["C", 0.6667, 0.6667, 0.4573], ["C", 0.8333, 0.0, 0.4573], ["C", 0.6667, 0.1667, 0.4573], ["C", 0.8333, 0.5, 0.4573], ["C", 0.0, 0.8333, 0.4573], ["C", 0.0, 0.3333, 0.4573], ["Si", 0.1667, 0.6667, 0.4176], ["Si", 0.3333, 0.0, 0.4176], ["Si", 0.1667, 0.1667, 0.4176], ["Si", 0.3333, 0.5, 0.4176], ["Si", 0.5, 0.8333, 0.4176], ["Si", 0.5, 0.3333, 0.4176], ["Si", 0.6667, 0.6667, 0.4176], ["Si", 0.8333, 0.0, 0.4176], ["Si", 0.6667, 0.1667, 0.4176], ["Si", 0.8333, 0.5, 0.4176], ["Si", 0.0, 0.8333, 0.4176], ["Si", 0.0, 0.3333, 0.4176], ["C", 1.0, 0.5, 0.4044], ["C", 0.1667, 0.8333, 0.4044], ["C", 0.0, 0.0, 0.4044], ["C", 0.1667, 0.3333, 0.4044], ["C", 0.3333, 0.6667, 0.4044], ["C", 0.3333, 0.1667, 0.4044], ["C", 0.5, 0.5, 0.4044], ["C", 0.6667, 0.8333, 0.4044], ["C", 0.5, 1.0, 0.4044], ["C", 0.6667, 0.3333, 0.4044], ["C", 0.8333, 0.6667, 0.4044], ["C", 0.8333, 0.1667, 0.4044], ["Si", 1.0, 0.5, 0.3646], ["Si", 0.1667, 0.8333, 0.3646], ["Si", 0.0, 0.0, 0.3646], ["Si", 0.1667, 0.3333, 0.3646], ["Si", 0.3333, 0.6667, 0.3646], ["Si", 0.3333, 0.1667, 0.3646], ["Si", 0.5, 0.5, 0.3646], ["Si", 0.6667, 0.8333, 0.3646], ["Si", 0.5, 1.0, 0.3646], ["Si", 0.6667, 0.3333, 0.3646], ["Si", 0.8333, 0.6667, 0.3646], ["Si", 0.8333, 0.1667, 0.3646], ["C", 0.1667, 0.6667, 0.3513], ["C", 0.3333, 0.0, 0.3513], ["C", 0.1667, 0.1667, 0.3513], ["C", 0.3333, 0.5, 0.3513], ["C", 0.5, 0.8333, 0.3513], ["C", 0.5, 0.3333, 0.3513], ["C", 0.6667, 0.6667, 0.3513], ["C", 0.8333, 0.0, 0.3513], ["C", 0.6667, 0.1667, 0.3513], ["C", 0.8333, 0.5, 0.3513], ["C", 0.0, 0.8333, 0.3513], ["C", 0.0, 0.3333, 0.3513], ["H", 0.1667, 0.6667, 0.3288], ["H", 0.3333, 0.0, 0.3288], ["H", 0.1667, 0.1667, 0.3288], ["H", 0.3333, 0.5, 0.3288], ["H", 0.5, 0.8333, 0.3288], ["H", 0.5, 0.3333, 0.3288], ["H", 0.6667, 0.6667, 0.3288], ["H", 0.8333, 0.0, 0.3288], ["H", 0.6667, 0.1667, 0.3288], ["H", 0.8333, 0.5, 0.3288], ["H", 0.0, 0.8333, 0.3288], ["H", 0.0, 0.3333, 0.3288], ["Si", 0.9939, 0.4986, 0.9971], ["Si", 0.1654, 0.835, 0.9976], ["Si", 0.0025, 0.0031, 0.9997], ["Si", 0.168, 0.3388, 0.0001], ["Si", 0.3335, 0.6673, 0.9976], ["Si", 0.3364, 0.1665, 0.9991], ["Si", 0.5047, 0.5021, 0.9992], ["Si", 0.6697, 0.836, 0.9988], ["Si", 0.4992, 0.0007, 0.9994], ["Si", 0.6674, 0.334, 0.0091], ["Si", 0.8368, 0.6764, 0.0004], ["Si", 0.8378, 0.1692, 0.0001], ["C", 0.1642, 0.6656, 0.011], ["C", 0.3341, 0.0005, 0.0125], ["C", 0.1698, 0.1704, 0.0126], ["C", 0.3368, 0.5028, 0.0122], ["C", 0.5013, 0.8348, 0.012], ["C", 0.4998, 0.3335, 0.0137], ["C", 0.6675, 0.67, 0.0132], ["C", 0.835, 0.0016, 0.0129], ["C", 0.6681, 0.1665, 0.0133], ["C", 0.8333, 0.5044, 0.0132], ["C", 0.0033, 0.8382, 0.0134], ["C", 0.0005, 0.3369, 0.0129], ["Si", 0.1663, 0.666, 0.0515], ["Si", 0.3326, 0.999, 0.0524], ["Si", 0.1669, 0.1667, 0.0525], ["Si", 0.3341, 0.5012, 0.0523], ["Si", 0.4995, 0.8328, 0.0521], ["Si", 0.4989, 0.3331, 0.0539], ["Si", 0.6665, 0.6681, 0.0527], ["Si", 0.8339, 0.9998, 0.0527], ["Si", 0.6666, 0.1654, 0.0539], ["Si", 0.8343, 0.5016, 0.0538], ["Si", 0.0008, 0.8347, 0.0527], ["Si", 0.0008, 0.3344, 0.0526], ["C", 0.1667, 0.5, 0.0661], ["C", 0.3333, 0.8333, 0.0661], ["C", 0.1667, 1.0, 0.0661], ["C", 0.3333, 0.3333, 0.0661], ["C", 0.5, 0.6667, 0.0661], ["C", 0.5, 0.1667, 0.0661], ["C", 0.6667, 0.5, 0.0661], ["C", 0.8333, 0.8333, 0.0661], ["C", 0.6667, 1.0, 0.0661], ["C", 0.8333, 0.3333, 0.0661], ["C", 0.0, 0.6667, 0.0661], ["C", 0.0, 0.1667, 0.0661], ["Si", 0.1667, 0.5, 0.1059], ["Si", 0.3333, 0.8333, 0.1059], ["Si", 0.1667, 1.0, 0.1059], ["Si", 0.3333, 0.3333, 0.1059], ["Si", 0.5, 0.6667, 0.1059], ["Si", 0.5, 0.1667, 0.1059], ["Si", 0.6667, 0.5, 0.1059], ["Si", 0.8333, 0.8333, 0.1059], ["Si", 0.6667, 1.0, 0.1059], ["Si", 0.8333, 0.3333, 0.1059], ["Si", 0.0, 0.6667, 0.1059], ["Si", 0.0, 0.1667, 0.1059], ["C", 0.1667, 0.6667, 0.1192], ["C", 0.3333, 0.0, 0.1192], ["C", 0.1667, 0.1667, 0.1192], ["C", 0.3333, 0.5, 0.1192], ["C", 0.5, 0.8333, 0.1192], ["C", 0.5, 0.3333, 0.1192], ["C", 0.6667, 0.6667, 0.1192], ["C", 0.8333, 0.0, 0.1192], ["C", 0.6667, 0.1667, 0.1192], ["C", 0.8333, 0.5, 0.1192], ["C", 0.0, 0.8333, 0.1192], ["C", 0.0, 0.3333, 0.1192], ["Si", 0.1667, 0.6667, 0.1589], ["Si", 0.3333, 0.0, 0.1589], ["Si", 0.1667, 0.1667, 0.1589], ["Si", 0.3333, 0.5, 0.1589], ["Si", 0.5, 0.8333, 0.1589], ["Si", 0.5, 0.3333, 0.1589], ["Si", 0.6667, 0.6667, 0.1589], ["Si", 0.8333, 0.0, 0.1589], ["Si", 0.6667, 0.1667, 0.1589], ["Si", 0.8333, 0.5, 0.1589], ["Si", 0.0, 0.8333, 0.1589], ["Si", 0.0, 0.3333, 0.1589], ["C", 1.0, 0.5, 0.172], ["C", 0.1667, 0.8333, 0.172], ["C", 0.0, 0.0, 0.172], ["C", 0.1667, 0.3333, 0.172], ["C", 0.3333, 0.6667, 0.172], ["C", 0.3333, 0.1667, 0.172], ["C", 0.5, 0.5, 0.172], ["C", 0.6667, 0.8333, 0.172], ["C", 0.5, 1.0, 0.172], ["C", 0.6667, 0.3333, 0.172], ["C", 0.8333, 0.6667, 0.172], ["C", 0.8333, 0.1667, 0.172], ["Si", 1.0, 0.5, 0.2119], ["Si", 0.1667, 0.8333, 0.2119], ["Si", 0.0, 0.0, 0.2119], ["Si", 0.1667, 0.3333, 0.2119], ["Si", 0.3333, 0.6667, 0.2119], ["Si", 0.3333, 0.1667, 0.2119], ["Si", 0.5, 0.5, 0.2119], ["Si", 0.6667, 0.8333, 0.2119], ["Si", 0.5, 1.0, 0.2119], ["Si", 0.6667, 0.3333, 0.2119], ["Si", 0.8333, 0.6667, 0.2119], ["Si", 0.8333, 0.1667, 0.2119], ["C", 0.1667, 0.6667, 0.2251], ["C", 0.3333, 0.0, 0.2251], ["C", 0.1667, 0.1667, 0.2251], ["C", 0.3333, 0.5, 0.2251], ["C", 0.5, 0.8333, 0.2251], ["C", 0.5, 0.3333, 0.2251], ["C", 0.6667, 0.6667, 0.2251], ["C", 0.8333, 0.0, 0.2251], ["C", 0.6667, 0.1667, 0.2251], ["C", 0.8333, 0.5, 0.2251], ["C", 0.0, 0.8333, 0.2251], ["C", 0.0, 0.3333, 0.2251], ["H", 0.1667, 0.6667, 0.2476], ["H", 0.3333, 0.0, 0.2476], ["H", 0.1667, 0.1667, 0.2476], ["H", 0.3333, 0.5, 0.2476], ["H", 0.5, 0.8333, 0.2476], ["H", 0.5, 0.3333, 0.2476], ["H", 0.6667, 0.6667, 0.2476], ["H", 0.8333, 0.0, 0.2476], ["H", 0.6667, 0.1667, 0.2476], ["H", 0.8333, 0.5, 0.2476], ["H", 0.0, 0.8333, 0.2476], ["H", 0.0, 0.3333, 0.2476], ["O", 0.8022, 0.148, 0.8459], ["Sc", 0.4806, 0.6546, 0.8244], ["O", 0.1532, 0.3193, 0.6089], ["O", 0.9504, 0.9092, 0.7439], ["Sc", 0.5651, 0.3529, 0.6964], ["O", 0.988, 0.592, 0.7296], ["O", 0.3454, 0.1785, 0.9649], ["O", 0.8633, 0.0307, 0.7888], ["O", 0.2278, 0.1493, 0.7765], ["O", 0.7805, 0.1344, 0.9073], ["O", 0.4258, 0.4492, 0.8856], ["Ca", 0.1838, 0.1655, 0.6973], ["O", 0.0949, 0.3291, 0.7922], ["O", 0.8518, 0.2981, 0.762], ["Sc", 0.0387, 0.108, 0.7602], ["Ca", 0.4443, 0.9907, 0.8241], ["O", 0.1597, 0.8304, 0.6117], ["O", 0.6609, 0.5225, 0.723], ["O", 0.494, 0.4943, 0.6108], ["Ca", 0.8227, 0.7202, 0.7008], ["O", 0.6908, 0.7673, 0.67], ["O", 0.8422, 0.6827, 0.9667], ["O", 0.2263, 0.9053, 0.6709], ["Ca", 0.715, 0.4818, 0.9464], ["O", 0.4987, 0.2007, 0.665], ["O", 0.3206, 0.1653, 0.6105], ["Ca", 0.2039, 0.4905, 0.6393], ["Ca", 0.4349, 0.224, 0.87], ["Sc", 0.1799, 0.1835, 0.9473], ["O", 0.1615, 0.3383, 0.9654], ["Sc", 0.1453, 0.7178, 0.6943], ["O", 0.4281, 0.457, 0.8057], ["Ca", 0.1157, 0.4579, 0.7444], ["Sc", 0.2672, 0.261, 0.8134], ["O", 0.2741, 0.5555, 0.8424], ["Ca", 0.8677, 0.8391, 0.9335], ["Sc", 0.775, 0.4285, 0.7436], ["O", 0.5284, 0.8546, 0.9147], ["Sc", 0.2246, 0.407, 0.8732], ["Ca", 0.1053, 0.7874, 0.7578], ["O", 0.3415, 0.67, 0.9633], ["Sc", 0.4143, 0.7883, 0.7582], ["O", 0.9534, 0.4775, 0.9637], ["Ca", 0.9848, 0.3311, 0.9343], ["Sc", 0.4179, 0.1604, 0.7637], ["O", 0.0092, 0.0137, 0.9649], ["Sc", 0.9519, 0.1404, 0.8804], ["O", 0.8276, 0.156, 0.6133], ["O", 0.2663, 0.6562, 0.6743], ["O", 0.6286, 0.8846, 0.7368], ["Ca", 0.6459, 0.1485, 0.6395], ["O", 0.0125, 0.4954, 0.6129], ["O", 0.9983, 0.9863, 0.6108], ["O", 0.637, 0.4876, 0.6603], ["Sc", 0.8781, 0.2298, 0.7982], ["Ca", 0.3408, 0.834, 0.6375], ["Ca", 0.327, 0.8391, 0.9377], ["O", 0.4763, 0.0455, 0.873], ["O", 0.3892, 0.1991, 0.7221], ["Ca", 0.5018, 0.6406, 0.935], ["O", 0.1667, 0.8429, 0.9639], ["O", 0.8293, 0.165, 0.966], ["O", 0.1118, 0.2121, 0.9107], ["Sc", 0.7448, 0.8384, 0.7658], ["O", 0.6929, 0.2829, 0.7128], ["O", 0.0415, 0.2201, 0.727], ["Ca", 0.4325, 0.0303, 0.6977], ["O", 0.9633, 0.6851, 0.6699], ["Sc", 0.1546, 0.1672, 0.6309], ["O", 0.5513, 0.8579, 0.8433], ["Ca", 0.5049, 0.7574, 0.6961], ["O", 0.6597, 0.6594, 0.841], ["O", 0.419, 0.9832, 0.7767], ["O", 0.5427, 0.7592, 0.788], ["Sc", 0.1332, 0.5151, 0.8115], ["Ca", 0.8461, 0.506, 0.638], ["Sc", 0.6102, 0.9747, 0.8789], ["O", 0.2873, 0.8305, 0.7264], ["O", 0.0301, 0.0237, 0.6637], ["Ca", 0.7811, 0.9055, 0.8334], ["O", 0.5968, 0.3439, 0.7715], ["Ca", 0.5062, 0.516, 0.7583], ["O", 0.6798, 0.8431, 0.9635], ["Sc", 0.4754, 0.3235, 0.6366], ["O", 0.0196, 0.3843, 0.8835], ["O", 0.365, 0.6, 0.7382], ["Sc", 0.639, 0.5606, 0.8771], ["Sc", 0.0556, 0.8596, 0.6446], ["O", 0.6862, 0.4045, 0.8661], ["O", 0.3937, 0.1821, 0.8256], ["O", 0.6523, 0.3305, 0.612], ["Sc", 0.6718, 0.0103, 0.9419], ["O", 0.1457, 0.2301, 0.851], ["O", 0.6661, 0.8229, 0.6115], ["Sc", 0.652, 0.655, 0.6345], ["O", 0.5114, 0.0091, 0.9647], ["O", 0.293, 0.3104, 0.6594], ["Ca", 0.7714, 0.1211, 0.7198], ["O", 0.6208, 0.0016, 0.6778], ["Sc", 0.8426, 0.3421, 0.8602], ["Ca", 0.8053, 0.9801, 0.6452], ["O", 0.5218, 0.4936, 0.9656], ["O", 0.7417, 0.6618, 0.7791], ["O", 0.7056, 0.6292, 0.9151], ["O", 0.8393, 0.9343, 0.8798], ["O", 0.1998, 0.6595, 0.782], ["O", 0.4963, 0.9978, 0.6102], ["Ca", 0.6606, 0.4804, 0.8109], ["O", 0.3375, 0.6634, 0.6108], ["O", 0.9205, 0.4219, 0.8223], ["O", 0.8309, 0.6744, 0.6129]]}, "definitions": "The barrier for holes is the channel's valence edge less the insulator's, and that for electrons is the insulator's conduction edge less the channel's. By our own rule, the glass's valence edge passes over one filled level for every 20 anions, which in oxides usually puts it 0.2 to 0.7 eV under the highest, and with nitrogen can put it further. Its conduction edge passes over up to as many empty levels that are spread over fewer than ten atoms.", "run_times": ["r²SCAN and HSE06 on the channel's crystal (8 atoms): 8 s on 16 vCPUs (Intel Xeon).", "melt, quench and vibrations of the glass with PET-MAD, 6 runs (108 atoms): 1,427 to 1,481 s each on 4 vCPUs (Intel Xeon).", "r²SCAN relaxation of the glass in the DFT code, 6 runs (108 atoms): 115 to 456 s each on 16 vCPUs (AMD EPYC).", "levels of the glass in the DFT code, once with HSE06 and twice with dielectric-dependent PBE0, 6 runs (108 atoms): 247 to 586 s each on 16 vCPUs (AMD EPYC, Intel Xeon).", "melt and quench of the insulator on the channel with PET-MAD, 10 runs (279 atoms): 762 to 2,380 s each on 16 vCPUs (AMD EPYC, Intel Xeon).", "r²SCAN relaxation of the stack in the DFT code, 10 runs (375 atoms): 216 to 611 s each on 16 vCPUs (AMD EPYC, Intel Xeon)."]}